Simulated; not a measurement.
{"formula": "Sr2NiPd3Sn4", "space_group": "P-4m2", "property": "Mössbauer parameters", "of": {"nucleus": "119Sn"}, "method": {"name": "r²SCAN", "program": "dft", "known_error": "In our tests its isomer shifts missed 27 measured ones by 0.12 mm/s on average, and its splittings were typically a quarter off, and too large for tin(II)."}, "notes": ["The parameters are for atoms at rest. Velocities are for the γ ray of 23.87 keV. The splitting has the sign of eQVzz, for the excited level's tabulated quadrupole moment Q of −132 mb (Stone, IAEA, INDC(NDS)-0833, 2021). A site's number counts its element's sites in the structure's order.", "The isomer shift is against CaSnO₃ or SnO₂, from the density at the nucleus by a straight line that is fitted to the measured shifts of 27 sites. How well it ranks similar crystals hasn't been tested.", "Spin–orbit coupling is left out, which can move the gradients at and beside Sn. In our tests it moved some heavy elements' by next to nothing, and Bi's in Bi₂Se₃ by over half."], "structure": {"cell": {"a": 4.581, "c": 10.838}, "sites": [["Sr", "2g", 0, 0.5, 0.2426], ["Ni", "1a", 0, 0, 0], ["Pd", "1b", 0.5, 0.5, 0], ["Pd", "2g", 0, 0.5, 0.6355], ["Sn", "1c", 0.5, 0.5, 0.5], ["Sn", "1d", 0, 0, 0.5], ["Sn", "2g", 0, 0.5, 0.8841]], "relaxed_in": "r²SCAN", "starting_structure": "a calculated one from the Alexandria database"}, "values": {"sites": {"Sn1": {"isomer_shift_mm_per_s": 1.87, "quadrupole_splitting_mm_per_s": 1.19, "Vzz_1e21_V_per_m2": -14.3, "asymmetry": 0, "Vzz_axis": "along c"}, "Sn2": {"isomer_shift_mm_per_s": 1.87, "quadrupole_splitting_mm_per_s": 1.19, "Vzz_1e21_V_per_m2": -14.3, "asymmetry": 0, "Vzz_axis": "along c"}, "Sn3": {"isomer_shift_mm_per_s": 1.81, "quadrupole_splitting_mm_per_s": 0.13, "Vzz_1e21_V_per_m2": -1.61, "asymmetry": 0.07, "Vzz_axis": "at right angles to c"}}, "mean_isomer_shift_mm_per_s": 1.84}, "ground_state": {"method": "r²SCAN", "program": "dft", "energy_above_hull_meV_per_atom": 18, "magnetic_order": "none"}, "notes_on_the_results": {"notes": ["At Sn3, a coarser mesh of k-points changes the quadrupole splitting by 0.01 mm/s.", "By Löwdin's projections, Sn1's valence shell holds 1.37 s and 2.72 p electrons, of which the p orbital along the axis of Vzz holds 1.06 electrons, and the two across it 0.83 each on average; Sn2's valence shell holds 1.37 s and 2.72 p electrons, of which the p orbital along the axis of Vzz holds 1.06 electrons, and the two across it 0.83 each on average; Sn3's valence shell holds 1.38 s and 2.92 p electrons, of which the p orbital along the axis of Vzz holds 1.01 electrons, and the two across it 0.96 each on average. These counts move charge from anions to cations, so they compare only between sites with like neighbours, and to about 0.03 electron. In our tests such counts followed large changes of a gradient, but not always those of about 10%. In a few test crystals an s electron was worth about +3.6 mm/s of shift, and a p electron −0.4."]}, "run_times": {"this_property": ["r²SCAN single point with electric field gradients (10 atoms, 1,690 k-points): 33 s on 16 vCPUs (AMD EPYC).", "r²SCAN single point with electric field gradients (10 atoms, 784 k-points): 71 s on 4 vCPUs (AMD EPYC).", "r²SCAN single point (10 atoms, 384 k-points): 46 s on 4 vCPUs (AMD EPYC).", "Together these used 17 vCPU-minutes."]}}